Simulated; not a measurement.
{"property": "binding of a point defect to a dislocation", "host": "GaAs", "host_structure": "zinc-blende", "dislocation": "perfect 60° dislocation", "burgers_vector": "1/2⟨110⟩, 4.01 Å long", "line": "⟨110⟩", "glide_plane": "{111}", "core": "As core", "form": "glide set, with a 5/7 ring and a single period (rings as seen along the line)", "defect": "Ti in place of Ga", "series": ["Substitutes for Ga, and its vacancy, at the perfect 60° dislocation (As core) in GaAs, by defect", "Ti in place of Ga at the dislocations of GaAs, by dislocation"], "definition": "The defect's energy in the perfect crystal less that at its best place found at the core, each over the same cell without it, so that a positive value means attraction. The defect is defined by the atoms added and removed, and may take any shape. The main value has the Fermi level at the middle of each method's own gap, and on each side the charge that HSE06 makes stable there, among those found. The cores' own bands keep their filling.", "cell": "A periodic cell of 576 atoms, 16.0 Å long along the line, has two straight dislocations of opposite sign. Each lies 20 Å from the nearest other, and the cell was strained to cancel its mean stress, except along the line. They were begun undissociated, and the cell is too small for widely split partials. The two cores are chemically unlike, and can carry opposite charges, which shifts each one's electrostatic potential. One dislocation takes the defect.", "method": "Plane-wave PAW DFT in our DFT code, at 0 K, with no vibrations or spin–orbit coupling. Every run has a cutoff of 330 eV (the middle of its fade, and below the program's default for many elements), with our DFT code's larger frozen core for As, and Gaussian smearing of 0.01 eV. r²SCAN relaxed the structures, at its own lattice. The values in HSE06 and a dielectric-dependent r²SCAN hybrid (8.6% exact exchange, which is 1/ε∞ in r²SCAN) are single points on those. Each supercell's energy follows our DFT code's search for lower electronic states, magnetic ones included. The reference is a perfect supercell of 576 atoms with the same length along the line. Forces are under 0.02 eV/Å, at the k-point (¼, ¼, ¼). Charged cells have Kumagai and Oba's correction, with r²SCAN's static permittivity (a mean of 13.7), and the two cells are aligned by the potential at the atoms farthest from the cores. A charge counts only where our own test finds its carriers bound to the defect, and not spread through the cell or along a core. A carrier that only a hybrid's own relaxation would trap is missed.", "search": "At the core the learned potential PET-MAD made 55 relaxations, from unlike sites and from random leaps. At each charge of the main search another learned potential relaxed 35 starts. DFT relaxed 26 structures: the lowest of those and some sites picked for their strain or bonding, and at other charges its own lowest and some with a bond opened, and some in or beside the form in which the clean core traps a pair of carriers. The perfect crystal was searched likewise, with 3 in DFT.", "known_errors": "This kind of calculation missed its small check against measurements. In Si, r²SCAN binds neutral O 44% and neutral B 90% more strongly than measured, and neutral Au 53% more weakly, though measurements average over sites. A weaker check of sites, mostly against images of nitride alloys, passed with 9 of 10: in eight cases in GaN, AlN and diamond (four from one experiment) r²SCAN puts the solute on the observed side of the core, as its size alone would, and in GaN it picks the dislocation that gathers more Al, but not the one that gathers more Mg. Binding energies in other hosts, and the charge levels, are unchecked. In 15 repeats, a cell with 1.8 times the atoms changed r²SCAN's binding by 0.025 eV (3%) on average, and by up to 0.08 eV (20%) for a charged dopant in GaAs. In 5, a longer line changed it by 0.016 eV (1%) on average. In 29 random cases, two searches from different seeds, one twice as wide and neither with exchanges of atoms, gave main values within 0.05 eV in 25. For a vacancy and an interstitial in SiC they differed by 0.6 and 0.7 eV (19 and 66%). In 6 cases the energy at some charge differed by over 0.1 eV, so the other charges and the levels are less sure. On 67 bindings in 14 semiconductors, r²SCAN in VASP differed by 0.024 eV (2%) on average, and at most by 0.18 eV (43%), for Cu in InP. That leaves out five in which VASP ended in another spin state, and those in which it gave no value. In 58 tests of r²SCAN, PBEsol and RPBE on small cells, these settings gave forces within 0.5% of those at 600 eV with the default cores.", "charge": {"at_the_core": 0, "in_the_perfect_crystal": 0}, "binding_energy_eV": {"r²SCAN": 0.87, "HSE06": 0.86, "dielectric-dependent r²SCAN hybrid": 0.86}, "agreement": "All find attraction. They span 0.01 eV, or 1% of their mean size.", "by_charge": {"+3": {"r²SCAN at the core": "5 As at 2.46–2.71 Å, 0.0 μB, but not stable while the clean core is neutral, so the core itself may hold these carriers", "r²SCAN in the perfect crystal": "not calculated"}, "+2": {"r²SCAN at the core": "5 As at 2.48–2.74 Å, 1.0 μB", "r²SCAN in the perfect crystal": "not calculated"}, "+1": {"r²SCAN at the core": "5 As at 2.45–2.70 Å, 0.0 μB", "r²SCAN in the perfect crystal": "4 As at 2.47–2.48 Å, 0.0 μB", "binding_eV": {"r²SCAN": 0.96, "HSE06": 1.02}}, "0": {"r²SCAN at the core": "5 As at 2.46–2.72 Å, 1.0 μB", "r²SCAN in the perfect crystal": "4 As at 2.51 Å, 1.0 μB", "binding_eV": {"r²SCAN": 0.87, "HSE06": 0.86}}, "−1": {"r²SCAN at the core": "leaves electrons in a band", "r²SCAN in the perfect crystal": "4 As at 2.52 Å, 2.0 μB"}}, "charge_levels": {"about": "Transitions between the charges that count, in eV above the perfect crystal's valence edge, so with no shallow, hydrogen-like ones. HSE06 has only the charges that r²SCAN makes stable, or nearly so, in or near its gap, at the core or in the crystal. The core's are given only within the window in which the clean core stays neutral, as judged by the clean array's bands and by opening or forming a bond to trap two carriers, with like trials of one. Here it's narrowed by a deeper trap, which separate runs found by relaxing a guest's charged form without the guest.", "r²SCAN": {"crystal's_gap": 0.96, "in_the_perfect_crystal": {"+1/0": 0.37}, "window": [0.16, 0.72], "at_the_core": {"+1/0": 0.46}, "binding_eV_with_the_Fermi_level_at_the_window's_ends": [0.96, 0.87]}, "HSE06": {"crystal's_gap": 1.36, "in_the_perfect_crystal": {"+1/0": 0.29, "0/−1": 1.17}, "window": [0.39, 1.08], "at_the_core": {"+2/0": 0.48}, "binding_eV_with_the_Fermi_level_at_the_window's_ends": [1.04, 0.86]}}, "by_place": {"about": "r²SCAN's binding at each unlike place that it relaxed, with the charge 0 there and in the perfect crystal.", "columns": ["x from the core's middle (Å)", "y", "the clean site's volume (% over the crystal's)", "nearest atoms", "binding (eV)"], "rows": [[-2.1, 0.6, -1.8, "5 As at 2.46–2.72 Å", 0.87], [1.3, 0.5, 0.4, "5 As at 2.49–2.75 Å", 0.58], [0.7, 3.7, 10.9, "4 As at 2.54–2.64 Å", 0.5], [2.6, 0.7, 0.4, "4 As at 2.41–2.60 Å", 0.4], [1.2, -2.5, -6.3, "4 As at 2.48–2.52 Å", 0.2], [-8.6, 10.6, 0.2, "4 As at 2.50–2.51 Å", 0.04, "between the dislocations"]]}, "structures_in_r²SCAN": {"about": "Of the main states. Atoms are given in Å from the guest, with z along the line, and at the core y normal to {111}. The crystal's nearest neighbours are 2.45 Å apart. A Löwdin charge depends on its basis, and suits only a comparison of the two places.", "clean_core": {"period_ang": 4.01, "in_8.02_ang_of_line": {"rings_of_3_4_5_or_7_atoms": {"5": 2, "7": 6}, "atoms_without_their_four_usual_neighbours": {"As bonded to 1 As and 2 Ga": 2, "As bonded to 1 As and 3 Ga": 2}}, "shortest_and_longest_bonds_ang": {"Ga–As": [2.38, 2.63], "As–As": [2.46, 2.46]}, "least_and_greatest_bond_angle_deg": [83, 137]}, "at_the_core": {"ang_from_the_core's_middle": 2.2, "side": "away from the extra half-plane (stretched)", "clean_site's_Voronoi_volume_percent_over_the_crystal's": -1.8, "clean_site's_neighbours": {"As": 4}, "electron's_potential_energy_at_the_clean_site_over_the_far_atoms'_eV": 0.01, "nearest_atoms": "5 As at 2.46–2.72 Å", "ang_off_its_site": 0.36, "host_atoms_that_moved_over_0.3_bonds": 0, "Lowdin_charge_e": 0.85, "moment_added_to_the_cell_muB": 1.0, "guest's_Hirshfeld_moment_muB": 0.84, "atoms": ["Ti 0.00 0.00 0.00", "As 0.67 -0.96 2.16", "As 0.41 -1.15 -2.15", "As 0.45 2.53 0.11", "As -2.60 -0.74 -0.07", "As 2.44 -0.90 -0.80", "Ga -0.03 -3.32 1.72", "Ga -0.81 3.34 -1.91", "Ga -0.80 3.37 2.07", "Ga -0.36 0.09 4.08", "Ga -0.43 0.06 -4.09", "Ga -3.74 0.14 1.92", "Ga -0.05 -3.51 -2.37", "Ga -3.81 0.14 -1.98", "Ga 2.88 3.29 0.23", "As 0.93 -4.27 -0.33"]}, "in_the_perfect_crystal": {"nearest_atoms": "4 As at 2.51 Å", "ang_off_its_site": 0.0, "host_atoms_that_moved_over_0.3_bonds": 0, "Lowdin_charge_e": 0.92, "moment_added_to_the_cell_muB": 1.0, "guest's_Hirshfeld_moment_muB": 0.88, "relaxation_volume_from_the_cell's_pressure_ang3": 5.9, "atoms": ["Ti 0.00 0.00 0.00", "As 1.20 -0.85 -2.04", "As -0.02 2.51 0.00", "As 1.20 -0.85 2.04", "As -2.37 -0.82 0.00", "Ga 0.00 0.00 4.02", "Ga 0.00 0.00 -4.02", "Ga 2.32 3.28 0.00", "Ga -2.32 -3.28 0.00", "Ga -1.17 3.30 -2.01", "Ga -1.17 3.30 2.01", "Ga -3.50 0.00 -2.01", "Ga -3.50 0.00 2.01", "Ga 3.50 -0.01 2.02", "Ga 1.17 -3.30 -2.02", "Ga 3.50 -0.01 -2.02", "Ga 1.17 -3.30 2.02"]}}, "run_times": ["r²SCAN relaxation of the host alone in the dipole's cell, with a search for lower electronic states, in our DFT code (576 atoms): 45 s on one H200.", "a search of a defect's sites and shapes, with the learned potential PET-MAD, 2 runs (576 atoms): 213 to 281 s each on 16 vCPUs (AMD EPYC).", "r²SCAN relaxation of the defect in the dipole's cell, with a search for lower electronic states, in our DFT code, 26 runs (576 atoms): 77 to 233 s each on one H100.", "relaxations with a learned potential, and not DFT, 8 runs (576 atoms): 3 to 8 s each on one shared H100.", "r²SCAN relaxation of the host after the guest has left, in the dipole's cell, with a search for lower electronic states, in our DFT code, 6 runs (576 atoms): 49 to 72 s each on one H100.", "HSE06 single point of the defect in the dipole's cell, with a search for lower electronic states, in our DFT code, 4 runs (576 atoms): 135 to 207 s each on one H100.", "HSE06 single point of the host alone in the dipole's cell, with a search for lower electronic states, in our DFT code (576 atoms): 92 s on one H200.", "r²SCAN relaxation of carriers that the clean core traps, in the dipole's cell, with a search for lower electronic states, in our DFT code (576 atoms): 54 s on one H200.", "r²SCAN relaxation of carriers that the clean core traps, in the dipole's cell, with a search for lower electronic states, in our DFT code, 7 runs (576 atoms): 51 to 119 s each on one H100.", "dielectric-dependent r²SCAN hybrid single point of the defect in the dipole's cell, with a search for lower electronic states, in our DFT code (576 atoms): 216 s on one H100.", "dielectric-dependent r²SCAN hybrid single point of the host alone in the dipole's cell, with a search for lower electronic states, in our DFT code (576 atoms): 111 s on one H200.", "r²SCAN relaxation of the host alone in the perfect supercell, with a search for lower electronic states, in our DFT code (576 atoms): 41 s on one H100.", "r²SCAN relaxation of the defect in the perfect supercell, with a search for lower electronic states, in our DFT code, 3 runs (576 atoms): 82 to 144 s each on one H100.", "HSE06 single point of the defect in the perfect supercell, with a search for lower electronic states, in our DFT code, 3 runs (576 atoms): 124 to 428 s each on one H100.", "HSE06 single point of the host alone in the perfect supercell, with a search for lower electronic states, in our DFT code (576 atoms): 87 s on one H200.", "dielectric-dependent r²SCAN hybrid single point of the defect in the perfect supercell, with a search for lower electronic states, in our DFT code (576 atoms): 572 s on one H100.", "dielectric-dependent r²SCAN hybrid single point of the host alone in the perfect supercell, with a search for lower electronic states, in our DFT code (576 atoms): 114 s on one H200."]}